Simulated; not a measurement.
{"formula": "Sn(PF6)F", "space_group": "P1", "property": "refractive index and optical absorption", "method": {"name": "r²SCAN+rVV10 by independent particles, moved to HSE06's gap, without excitons, local fields, phonons or spin–orbit coupling", "program": "dft", "known_error": "In our tests on 54 crystals with direct gaps over 1.2 eV, it missed the refractive index measured below the gap by 3% on average, while Abbe numbers were about a quarter too high, and absorption near the edge was often only half the measured."}, "notes": ["Local fields would lower the index and the absorption most for light polarised perpendicular to its chains.", "The onsets rest on HSE06's gap, which is too narrow in such halides, and leave out excitons, which lower a real edge and so take back part of that error. In our tests on five, that gap lay from 1.5 eV under the measured edge of absorption to 0.3 above it.", "Coordinates of k are in the reciprocal axes of the conventional cell.", "The remaining notes are on the crystal's structure and ground state.", "The gap of a halide in r²SCAN+rVV10 is typically 25 to 35% too narrow, by our tests."], "values": {"refractive_index_at_long_wavelengths": 1.6, "electronic_permittivity": 2.55, "refractive_index_at_589_nm": 1.62, "birefringence_at_long_wavelengths": 0.007, "birefringence_at_589_nm": 0.009, "abbe_number": 44, "onset_of_direct_absorption_at_1_per_μm_eV": 6.39, "onset_above_band_gap_eV": 0.15, "onset_of_direct_absorption_at_10_per_μm_eV": 6.72, "direct_absorption_at_589_nm_per_μm": 0, "efficiency_of_an_ideal_solar_cell_0.5_μm_thick_by_direct_absorption_percent": 0.0}, "structure": {"cell": {"a": 4.697, "b": 6.998, "c": 7.218, "alpha": 105.32, "beta": 103.42, "gamma": 90.5}, "sites": [["Sn", "1a", 0, 0, 0], ["Sn", "1a", 0.3491, 0.6933, 0.597], ["P", "1a", 0.5954, 0.5394, 0.0864], ["P", "1a", 0.887, 0.158, 0.5167], ["F", "1a", 0.0279, 0.9495, 0.4279], ["F", "1a", 0.0847, 0.1621, 0.7375], ["F", "1a", 0.1533, 0.2774, 0.4795], ["F", "1a", 0.3365, 0.4197, 0.1269], ["F", "1a", 0.3923, 0.5331, 0.8649], ["F", "1a", 0.4656, 0.7466, 0.1751], ["F", "1a", 0.5396, 0.9243, 0.868], ["F", "1a", 0.627, 0.0338, 0.5547], ["F", "1a", 0.6955, 0.1438, 0.2962], ["F", "1a", 0.7233, 0.3342, 0.9894], ["F", "1a", 0.7583, 0.3624, 0.6064], ["F", "1a", 0.8007, 0.5497, 0.301], ["F", "1a", 0.8573, 0.6612, 0.0399], ["F", "1a", 0.986, 0.7701, 0.7274]], "relaxed_in": "r²SCAN+rVV10", "starting_structure": "a guess, made by putting other elements into another crystal's structure, and relaxing or resizing it with learned potentials"}, "ground_state": {"method": "r²SCAN+rVV10", "program": "dft", "energy_above_hull_meV_per_atom": 0, "magnetic_order": "none"}, "notes_on_the_results": {"notes": ["Every transition is moved up by 0.84 eV, which makes the least direct gap 6.28 eV, as in HSE06. The band gap in HSE06 is 6.24 eV, and without phonons nothing is absorbed between the two.", "The transition across r²SCAN+rVV10's least direct gap, at the zone-boundary point k = (0, 0.5, −0.5), is forbidden or nearly so: its Kane energy 2|p|²/m is under 0.01 eV. The first transition at that point whose mean Kane energy is 1 eV or more lies 0.63 eV higher.", "Some polarisation reaches 1 per μm at 6.33 eV, and at 6.67 eV all of them do, a spread of 0.34 eV. The first polarisation lies at 16° from c and the last at 15° from a, 88° apart.", "Up to 13 eV, the mean ε₂, smoothed, has peaks of 5.2 at 7.2 eV, 2.5 at 9.1 eV and 1.0 at 11.4 eV."]}, "run_times": {"this_property": ["HSE06 single point with band energies (18 atoms, 36 k-points, bands at 7 k-points): 39 s on 16 vCPUs (AMD EPYC).", "r²SCAN+rVV10 single point with independent-particle optics, 2 runs (18 atoms, 80 k-points): 29 s (1 k-point for the optics, 33 empty bands) and 2.9 min (50 empty bands) on 16 vCPUs (AMD EPYC).", "Together these used 64 vCPU-minutes."]}}